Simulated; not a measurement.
{"formula": "CaCu2GaSi", "space_group": "Imm2", "property": "plasma frequency and Fermi velocity", "method": {"name": "r²SCAN", "program": "The DFT code and BoltzTraP2 26.3.1", "known_error": "In our tests on 28 metals, its plasma frequencies missed the measured ones by 13% in the median and were mostly too high, most of all in the magnets Fe and FeSn, at 1.7 and 2.6 times the measured."}, "notes": ["BoltzTraP2 interpolated the bands from 408 irreducible k-points. The sums over the Fermi surface are at 300 K, without spin–orbit coupling. The plasma frequency is Drude's, unscreened. All electrons are taken to have one mean free path λ, which isn't calculated. Correlations that make electrons heavier are left out."], "values": {"plasma_frequency_eV": 5.58, "rms_fermi_velocity_1e5_m_per_s": 7.6, "resistivity_times_mean_free_path_1e-16_ohm_m2": 12.6, "lowest_plasma_frequency_eV": 4.86, "highest_plasma_frequency_eV": 6.36, "resistivity_times_mean_free_path_along_best_axis_1e-16_ohm_m2": 10.9, "resistivity_times_mean_free_path_along_worst_axis_1e-16_ohm_m2": 14.2}, "structure": {"cell": {"a": 4.001, "b": 4.068, "c": 10.328}, "sites": [["Ca", "2a", 0, 0, 0], ["Cu", "2a", 0, 0, 0.3896], ["Cu", "2b", 0, 0.5, 0.7381], ["Ga", "2b", 0, 0.5, 0.2573], ["Si", "2a", 0, 0, 0.6141]], "relaxed_in": "r²SCAN", "starting_structure": "a calculated one from the Alexandria database"}, "ground_state": {"method": "r²SCAN", "program": "dft", "energy_above_hull_meV_per_atom": 60, "magnetic_order": "none"}, "notes_on_the_results": {"notes": ["The plasma frequency is 6.36 eV along c, 5.43 along b and 4.86 along a, with a root mean square of 5.58. On their own k-mesh, these sums have 0.35 states per eV and atom at the Fermi level.", "The resistivity times λ is 10.9 × 10⁻¹⁶ Ω m² along c, 13.2 along b and 14.2 along a, with a harmonic mean of 12.6."]}, "run_times": {"this_property": ["r²SCAN single point with band energies, 3 runs (5 atoms, 512 k-points): from 18 s (bands at 152 k-points) to 28 s (bands at 408 k-points) on 4 vCPUs (AMD EPYC), summing to 72 s.", "BoltzTraP2, band interpolation and Boltzmann transport, 2 runs (5 atoms): 9 s (3 bands, 152 irreducible k-points) and 13 s (4 bands, 408 irreducible k-points) on 4 vCPUs (AMD EPYC).", "Together these used 6.3 vCPU-minutes."]}}